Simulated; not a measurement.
{"formula": "RbK2H3", "space_group": "P-3m1", "property": "orbital make-up of the electronic states", "method": {"name": "r²SCAN, with Löwdin's projections of the states", "program": "our DFT code", "known_error": "In our tests on 61 crystals, our DFT code and VASP agreed within 0.05 eV on a centre and 1 point on a share nine times in ten, but another choice of orbitals often changes a share by 10 to 60% of itself, and typically moves a centre by 0.1 eV, or by 0.3 for an early metal's d and 0.7 for a metal's p."}, "notes": ["Our DFT code projects the states on free atoms' orbitals, made orthogonal by Löwdin's method, and our own script averages over energy, so counts and shares are approximate.", "A shell's centre is the mean energy of the middle 80% of its filled states, over all its element's atoms, and its marks are the means around their 10% and 90% points. Its count includes its share of the bonds, so a formally empty shell has one too.", "Energies are from the valence-band top, and states are counted down to −12 eV, or −17 for Rb 4p and K 3p. A shell may have gaps between its marks, so its centre is a mean and needn't be a level. Weight in a distant band can pull a mark far out, and the centre too.", "The shares of the highest filled and the lowest empty state are means over any states that are degenerate with them. Those within 0.3 eV can differ, since a flatter band nearby can outweigh that state.", "These states are calculated without spin–orbit coupling, which would split Rb 4p.", "The remaining notes are on the crystal's structure and ground state.", "The gap in r²SCAN is typically 20 to 30% too narrow, by our tests."], "caution": "Some of these results are doubtful; see the notes after them.", "structure": {"cell": {"a": 4.079, "c": 10.022}, "sites": [["Rb", "1a", 0, 0, 0], ["K", "2d", "1/3", "2/3", 0.3387], ["H", "1b", 0, 0, 0.5], ["H", "2d", "1/3", "2/3", 0.822]], "relaxed_in": "r²SCAN", "starting_structure": "a calculated one from the Open Quantum Materials Database"}, "values": {"filled_shells": {"Rb 4p": {"electrons_per_atom": 6.0, "centre_eV": -10.44, "lower_mark_eV": -10.7, "upper_mark_eV": -10.3}, "K 3p": {"electrons_per_atom": 6.0, "centre_eV": -12.97, "lower_mark_eV": -13.1, "upper_mark_eV": -12.9}, "H 1s": {"electrons_per_atom": 1.6, "centre_eV": -0.38, "lower_mark_eV": -0.9, "upper_mark_eV": -0.1}}, "shares_within_0.3_eV_of_the_valence_band_top_percent": {"H 1s": 91, "the rest": 9}, "shares_within_0.3_eV_of_the_conduction_band_bottom_percent": {"H 1s": 3, "the rest": 97}, "shares_of_the_highest_filled_state_percent": {"H 1s": 95, "the rest": 5}, "shares_of_the_lowest_empty_state_percent": {"the rest": 100}}, "ground_state": {"method": "r²SCAN", "program": "our DFT code", "energy_above_hull_meV_per_atom": 4, "magnetic_order": "none"}, "notes_on_the_results": {"notes": ["The highest energy at which Rb 4p holds most of the states is −10.21 eV, and the next band begins 8.35 eV above that. The highest energy at which K 3p holds most of the states is −12.81 eV, and the next band begins 2.05 eV above that.", "The rest of the states lies in shells that aren't named, such as most elements' outer s, or in no orbital, as between the atoms. At the conduction-band bottom it is so large that the named shells are a poor description. Most metals' empty p shells aren't projected on, so their neighbours' counts and shares take in part of that weight."]}, "run_times": {"this_property": ["Our DFT code, r²SCAN single point with density of states (6 atoms, 147 k-points, 1,536-point k-mesh for the density of states): 7 s on 16 vCPUs (Intel Xeon)."]}}